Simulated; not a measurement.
{"formula": "Pd3Bi2Se2", "space_group": "C2/m", "property": "Seebeck coefficient against doping and temperature", "of": {"carriers": "electrons"}, "method": {"name": "Boltzmann equation at a constant relaxation time, on HSE06's bands with spin–orbit coupling, as our own script fitted them to its levels and r²SCAN's", "program": "The DFT code and BoltzTraP2 26.3.1", "known_error": "In our tests on five undoped semimetals at 300 K, it had the wrong sign in two, and missed the measured coefficients by 8 to 79 μV/K, while it gave another, Fe₂VAl, a false gap of about 1 eV. In later tests with the DFT code on ScAs and WSi₂, whose bands overlap by over 1 eV, it had the right signs, and missed their small coefficients by up to 7 μV/K. Our only test on a doped crystal whose bands overlap by over 0.1 eV in r²SCAN was Cu₃SbSe₄, which is really a semiconductor, and there it missed measured coefficients by up to 370 μV/K."}, "notes": ["Each mass is that of one parabolic band with as many electrons and the same conductivity or Seebeck coefficient. Those are of the electrons alone, and count the undoped crystal's own among them.", "The values without an axis are for grains of all orientations side by side. In so low a symmetry the axes are the conductivity's principal ones, which are found anew at each doping and temperature.", "While one sign of carrier conducts, the coefficient depends on how the relaxation time changes with energy, and not on its length. The second set of values has scattering in proportion to the density of states, which in doped crystals missed measurements by more, nearly always falling short, and sometimes had the wrong sign. Among undoped semimetals it had the measured sign in CoSi, NbP, NbAs, TaAs and ScAs, but on r²SCAN's bands not in Fe₂VAl.", "Doping only moves the Fermi level in the static crystal's bands, which is crude at 10²¹ per cm³. Phonon drag and polarons are left out, and whether the crystal can be so doped or so heated isn't calculated."], "caution": "Some of these results are doubtful; see the notes after them.", "values": {"net_doping_per_cm3": [1e+18, 1e+19, 1e+20, 1e+21], "seebeck_coefficient_microvolt_per_K": {"300 K": [-5, -5, -4, 0], "600 K": [-8, -8, -7, -1], "900 K": [-10, -10, -9, -3]}, "seebeck_coefficient_with_scattering_by_density_of_states_microvolt_per_K": {"300 K": [-2, -2, -2, 1], "600 K": [-4, -4, -4, 1], "900 K": [-6, -6, -5, 1]}, "seebeck_coefficient_by_axis_microvolt_per_K": {"best conducting": {"300 K": [-4, -4, -4, 1], "600 K": [-8, -8, -7, 1], "900 K": [-11, -10, -10, -1]}, "second": {"300 K": [-7, -7, -6, -1], "600 K": [-11, -11, -11, -3], "900 K": [-15, -15, -14, -6]}, "third": {"300 K": [-2, -2, -2, -1], "600 K": [-2, -2, -2, -2], "900 K": [-1, -1, -1, -2]}}, "conductivity_over_relaxation_time_1e18_per_ohm_m_s": {"300 K": [200, 200, 200, 200], "600 K": [190, 190, 190, 200], "900 K": [190, 190, 190, 190]}, "conductivity_over_relaxation_time_by_axis_1e18_per_ohm_m_s": {"best conducting": {"300 K": [270, 270, 270, 280], "600 K": [270, 270, 270, 270], "900 K": [260, 260, 260, 260]}, "second": {"300 K": [190, 190, 190, 200], "600 K": [180, 180, 190, 190], "900 K": [180, 180, 180, 190]}, "third": {"300 K": [130, 130, 130, 130], "600 K": [130, 130, 130, 130], "900 K": [130, 130, 130, 130]}}, "undoped_seebeck_coefficient_microvolt_per_K": {"300 K": -5, "600 K": -8, "900 K": -10}, "undoped_seebeck_coefficient_with_scattering_by_density_of_states_microvolt_per_K": {"300 K": -2, "600 K": -4, "900 K": -6}, "undoped_seebeck_coefficient_by_axis_microvolt_per_K": {"best conducting": {"300 K": -4, "600 K": -8, "900 K": -11}, "second": {"300 K": -7, "600 K": -11, "900 K": -15}, "third": {"300 K": -2, "600 K": -2, "900 K": -1}}, "undoped_conductivity_over_relaxation_time_1e18_per_ohm_m_s": {"300 K": 200, "600 K": 190, "900 K": 190}, "undoped_conductivity_over_relaxation_time_by_axis_1e18_per_ohm_m_s": {"best conducting": {"300 K": 270, "600 K": 270, "900 K": 260}, "second": {"300 K": 190, "600 K": 180, "900 K": 180}, "third": {"300 K": 130, "600 K": 130, "900 K": 130}}, "undoped_carriers_of_each_sign_per_cm3": {"300 K": 1.4e+21, "600 K": 1.5e+21, "900 K": 1.5e+21}, "fermi_level_above_the_conduction_band_bottom_eV": {"300 K": [0.54, 0.54, 0.55, 0.62], "600 K": [0.54, 0.54, 0.54, 0.62], "900 K": [0.54, 0.54, 0.54, 0.62]}, "conductivity_mass_in_electron_masses": {"300 K": [0.38, 0.38, 0.39, 0.45], "600 K": [0.4, 0.4, 0.41, 0.48], "900 K": [0.44, 0.44, 0.44, 0.51]}, "seebeck_mass_in_electron_masses": {"300 K": [0.88, 0.88, 0.87, 0.62], "600 K": [0.81, 0.81, 0.8, 0.62], "900 K": [0.77, 0.77, 0.76, 0.64]}, "highest_power_factor_over_relaxation_time_1e10_W_per_m_K2_s": {"300 K": 0.41, "600 K": 1.1, "900 K": 1.7}, "doping_at_that_power_factor_per_cm3": {"300 K": 1e+17, "600 K": 1e+17, "900 K": 1e+17}, "seebeck_coefficient_at_that_power_factor_microvolt_per_K": {"300 K": -5, "600 K": -8, "900 K": -10}, "overlap_of_these_bands_eV": 1.66}, "structure": {"cell": {"a": 11.885, "b": 8.524, "c": 8.476, "beta": 133.36}, "sites": [["Pd", "4e", 0.25, 0.25, 0], ["Pd", "4g", 0, 0.2143, 0], ["Pd", "4i", 0.4702, 0, 0.6887], ["Bi", "4i", 0.2502, 0, 0.2366], ["Bi", "4i", 0.2975, 0, 0.8149], ["Se", "8j", 0.0294, 0.211, 0.3176]], "relaxed_in": "r²SCAN", "starting_structure": "a calculated one from the Materials Project"}, "ground_state": {"method": "r²SCAN", "program": "dft", "energy_above_hull_meV_per_atom": 0, "magnetic_order": "none"}, "notes_on_the_results": {"notes": ["The bands are r²SCAN's, corrected by a fit to HSE06's own levels at 49 k-points. Near the edges the fit misses a point that is left out of it by about 16 meV, on average.", "The bands have an overlap of 1.66 eV, against an overlap of 1.32 eV in r²SCAN with spin–orbit coupling. A narrow gap or an overlap can change much with the method, and these results with it. HSE06 was made self-consistent on a thin k-mesh, which can widen a narrow gap by about 0.05 eV.", "Within 0.3 eV of their bottom, the conduction bands have minima at the zone-boundary point k = (1, 0, 0) (one valley), at a point near k = (0.5, 0.4, −0.55) (4 valleys, 0.21 eV higher) and at the zone-boundary point k = (0, 0, 0.5) (one valley, 0.22 eV higher). Here k is in the reciprocal axes of the conventional cell. Valleys with a barrier of under 15 meV between them count as one.", "BoltzTraP2 interpolated the bands from 820 k-points that symmetry leaves distinct, and misses further points in and around the overlap by about 10 meV.", "If the real crystal has a gap, even HSE06 may leave it too narrow or closed, since the structure was relaxed without one, which can move the bonds that set it.", "The undoped crystal's own electrons and holes change the coefficient by 10 μV/K or more up to 10²¹ per cm³ at 300 K, up to 10²¹ at 600 K and up to 10²¹ at 900 K, and the second set's often at heavier doping and lower temperature too. Those values hang on the overlap, and on giving electrons and holes the same relaxation time.", "The undoped values hang on the overlap, and the coefficient above all on the assumption that electrons and holes have the same relaxation time.", "The highest power factor is sought among the dopings of 10¹⁷ to 10²¹ per cm³ that give the coefficient the carriers' own sign, and leave the Fermi level within 0.5 eV of the overlap. At 300, 600 and 900 K it is still rising at one of those limits. At 300, 600 and 900 K its coefficient is under 100 μV/K in size, so the carriers' own conduction of heat would leave a poor thermoelectric."]}, "run_times": {"this_property": ["r²SCAN+SOC single point with band energies, 18 runs (14 atoms, 180 k-points): from 44 s (bands at 7 k-points) to 1.7 min (bands at 67 k-points) on 16 vCPUs (AMD EPYC), summing to 23 min.", "Gaussian-process model of a hybrid's correction to the bands, 4 runs: 1 to 2 s each on 4 vCPUs (AMD EPYC), summing to 7 s.", "HSE06+SOC single point with band energies, 7 runs (14 atoms, 16 k-points, bands at 6 k-points, light settings): 96 s to 2.0 min each on 32 vCPUs, summing to 13 min.", "BoltzTraP2, band interpolation and Boltzmann transport (14 atoms, 16 bands, 820 irreducible k-points): 35 s on 4 vCPUs (AMD EPYC).", "BoltzTraP2, band interpolation and search for valleys (14 atoms, 16 bands, 820 irreducible k-points): 19 s on 4 vCPUs (AMD EPYC).", "Together these used 13 vCPU-hours."]}}